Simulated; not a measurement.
{"formula": "MnGa2S4", "space_group": "I-4", "property": "surface energy and band edges", "of": {"face": "(1 0 3)", "terminations": ["S, with Mn at 0.39 Å, S at 0.77 Å and Ga at 1.11 Å beneath it as cut", "S, with Ga at 0.45 Å, S at 0.89 Å and Ga at 1.17 Å beneath it as cut"]}, "method": {"name": "r²SCAN on a slab", "program": "dft"}, "notes": ["The cut breaks 5.7 Ga–S (2.28 to 2.29 Å) and 1.9 Mn–S (2.42 Å) bonds per nm², for the two new faces together.", "The slab's two sides differ, so its energy and stress are their means, and any pair of numbers is in the order of the terminations.", "The slab is bare and stoichiometric. A learned potential (PET-OMat) chose its cut.", "The remaining notes are on the crystal's structure and ground state.", "r²SCAN can choose the wrong magnetic order, or give one to a crystal that really has none."], "caution": "Some of these results are doubtful; see the notes after them.", "structure": {"cell": {"a": 5.457, "c": 10.281}, "sites": [["Mn", "2a", 0, 0, 0], ["Ga", "2b", 0, 0, 0.5], ["Ga", "2c", 0, 0.5, 0.25], ["S", "8g", 0.2394, 0.24, 0.369]], "relaxed_in": "r²SCAN", "starting_structure": "a calculated one from the Materials Project", "slab": {"atoms": 42, "thickness_A": 17.4, "surface_cell": {"a": 5.46, "b": 10.04, "gamma": 105.8}}}, "values": {"mean_surface_energy_J_per_m2": null, "ionisation_energy_eV": null, "electron_affinity_eV": null}, "ground_state": {"method": "r²SCAN", "program": "dft", "energy_above_hull_meV_per_atom": 0, "magnetic_order": "antiferromagnetic"}, "notes_on_the_results": {"notes": ["As cut, the slab has an electric field inside, from a polar cut or from charge that passes between its sides, and it wasn't relaxed. Another termination of this face needn't have one. Such a field tilts a slab's levels, and makes its energy depend on its thickness. So its figures are unreliable, and none is given as a value.", "The remaining notes are on the crystal's structure and ground state.", "Without a U, the gap in r²SCAN of a compound with moments on an open d shell can be several times too narrow."], "on_the_method": {"known_error": "None applies, since it gives no value."}}, "run_times": {"this_property": ["The learned potential PET-OMat, first guess at the structure, which DFT may not use (14 atoms): 12 s on 4 vCPUs (AMD EPYC).", "The learned potential PET-OMat, screening and relaxations of candidate slabs, 6 runs (at most 96 atoms): from 47 s (1 face) to 3.4 min (13 faces) on 16 vCPUs, summing to 10 min.", "r²SCAN single point, 26 runs (spin-polarised): from 9 s (14 atoms, 48 k-points) to 5.4 min (140 atoms, 4 k-points, cell with vacuum) on 16 vCPUs (AMD EPYC), summing to 42 min.", "r²SCAN single point, 4 runs (spin-polarised, cell with vacuum): from 3.5 min (70 atoms, 45 k-points) to 20 min (140 atoms, 30 k-points) on 32 vCPUs, summing to 34 min.", "r²SCAN single point (14 atoms, 36 k-points, spin-polarised): 20 s on 4 vCPUs (AMD EPYC 9R45).", "r²SCAN relaxation in a fixed cell, 4 runs (4 k-points, spin-polarised, cell with vacuum): from 84 s (56 atoms, 5 steps) to 5.1 min (126 atoms, 5 steps) on 16 vCPUs (AMD EPYC), summing to 11 min.", "r²SCAN single point with band energies, 2 runs (4 k-points, bands at 14 k-points, spin-polarised, cell with vacuum): 5.1 min (84 atoms) and 10 min (126 atoms) on 16 vCPUs (AMD EPYC).", "r²SCAN single point with band energies (14 atoms, 24 k-points, bands at 1 k-point, spin-polarised): 16 s on 4 vCPUs (AMD EPYC).", "HSE06 single point with band energies (14 atoms, 24 k-points, bands at 3 k-points, spin-polarised): 67 s on 16 vCPUs (AMD EPYC).", "HSE06 single point, 2 runs (spin-polarised, cell with vacuum): 48 min (84 atoms, 2 k-points) and 70 min (56 atoms, 4 k-points) on 32 vCPUs.", "Together these used 102 vCPU-hours.", "These runs were for 8 cuts of its faces together."]}}